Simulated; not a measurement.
{"formula": "Cr2UO6", "space_group": "P-31m", "property": "electric field gradients and quadrupole couplings", "method": {"name": "r²SCAN+U (U = 1 eV on Cr and 1 eV on uranium)", "program": "dft", "known_error": "In our tests on 74 crystals, none a known magnet or with a U, 83 quadrupole couplings lay typically 10% from the measured ones, but small ones can be far off, and in four salts with nearly degenerate d orbitals Fe's Mössbauer splittings were mostly 1.6 to 3 times too large."}, "notes": ["The gradients are for atoms at rest. Vzz is the tensor's principal value of largest size. A coupling is the size of eQVzz/h, for the isotope's tabulated quadrupole moment Q (Stone, IAEA, INDC(NDS)-0833, 2021).", "Spin–orbit coupling is left out, which can move the gradients at and beside U. In our tests it moved some heavy elements' by next to nothing, and Bi's in Bi₂Se₃ by over half.", "The gradients are those of the magnetic state, whose order, uneven filling of the orbitals or slight distortion can give a site a gradient or an asymmetry that the structure's symmetry forbids. Where it makes a site's atoms differ, the largest is given. An NQR line leaves out the hyperfine field of that order, which would split it.", "The remaining notes are on the crystal's structure and ground state.", "The measured crystal that matches it was made under high pressure, and may be only metastable at normal pressure.", "In our tests on oxides, the gap in r²SCAN with a U missed measured ones by 0.5 eV on average, and was about as often too wide as too narrow.", "With spin–orbit coupling a gap in r²SCAN+U is usually too narrow, so it needn't be nearer the real one than the gap without.", "r²SCAN+U can choose the wrong magnetic order, or give one to a crystal that really has none."], "values": {"sites": {"Cr": {"Vzz_1e21_V_per_m2": -0.021, "asymmetry": 0.0, "isotope": "53Cr", "quadrupole_coupling_size_MHz": 0.076, "highest_NQR_line_MHz": 0.038}, "U": {"Vzz_1e21_V_per_m2": null}, "O": {"Vzz_1e21_V_per_m2": -5.11, "asymmetry": 0.5, "Vzz_axis": "at 83° to its shortest bond (to Cr)", "isotope": "17O", "quadrupole_coupling_size_MHz": 3.16, "highest_NQR_line_MHz": 0.908}}}, "structure": {"cell": {"a": 4.991, "c": 4.651}, "sites": [["Cr", "2c", "1/3", "2/3", 0], ["U", "1b", 0, 0, 0.5], ["O", "6k", 0.3405, 0, 0.2343]], "relaxed_in": "r²SCAN+U (U = 1 eV on Cr and 1 eV on uranium)", "starting_structure": "a measured one from the Crystallography Open Database"}, "ground_state": {"method": "r²SCAN+U", "program": "dft", "energy_above_hull_meV_per_atom": 0, "magnetic_order": "antiferromagnetic"}, "notes_on_the_results": {"notes": ["In 10²¹ V/m², Vzz comes out as −30.0 (asymmetry 0.00) at U. That isn't given as a value, since the f shell may be partly filled, and this calculation can't be relied on for which of its orbitals are filled.", "By Löwdin's projections, O's p orbital along the axis of Vzz holds 1.70 electrons, and the two across it 1.58 each on average. These counts move charge from anions to cations, so they compare only between sites with like neighbours, and to about 0.03 electron. In our tests an imbalance of under 0.2 electron followed the gradient poorly."]}, "run_times": {"this_property": ["r²SCAN+U single point with electric field gradients (18 atoms, 256 k-points, spin-polarised): 11 s on 16 vCPUs (AMD EPYC).", "r²SCAN+U single point (18 atoms, 256 k-points, spin-polarised): 13 s on 16 vCPUs (AMD EPYC).", "Together these used 6.4 vCPU-minutes."]}}